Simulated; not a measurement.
{"formula": "Na5AuO2Se", "space_group": "P4/mmm", "property": "effective masses", "method": {"name": "r²SCAN without spin–orbit coupling or phonons, as the bare bands' conductivity masses, averaged over each edge's carriers at 300 K", "program": "The DFT code and BoltzTraP2 26.3.1", "known_error": "In our tests against HSE06 with spin–orbit coupling, r²SCAN's mean masses were 8% off for the electrons of 12 semiconductors and 13% off for the holes of nine, which were mostly too light."}, "notes": ["A carrier's mass is the harmonic mean over directions.", "The distance to the next band is the least at one k-point, among the states within 0.1 eV of the edge.", "Spin–orbit coupling on its heavy atoms can change the masses markedly.", "The remaining notes are on the crystal's structure and ground state.", "In our tests on compounds of Rh, Ir, Pd, Pt or Au with oxygen or a halogen, the gap in r²SCAN was typically 30 to 50% narrower than HSE06's, which may itself be too wide.", "With spin–orbit coupling a gap in r²SCAN is usually too narrow, so it needn't be nearer the real one than the gap without."], "structure": {"cell": {"a": 4.587, "c": 8.522}, "sites": [["Na", "1a", 0, 0, 0], ["Na", "4i", 0, 0.5, 0.238], ["Au", "1b", 0, 0, 0.5], ["O", "2g", 0, 0, 0.2653], ["Se", "1c", 0.5, 0.5, 0]], "relaxed_in": "r²SCAN", "starting_structure": "a calculated one, made by putting other elements into a structure from the Materials Project or the Crystallography Open Database and relaxing it with the learned potential PET-OMat"}, "values": {"electron_mass_mₑ": 0.85, "electron_masses_by_direction_mₑ": {"in the ab plane": 0.65, "along c": 2.4}, "electron_density_of_states_mass_mₑ": 1.6, "effective_density_of_conduction_states_at_300_K_per_cm3": 5e+19, "conduction_bottom_at": "X", "distance_to_the_next_conduction_band_eV": 1.98, "hole_mass_mₑ": 2.1, "hole_masses_by_direction_mₑ": {"in the ab plane": 3.1, "along c": 1.3}, "hole_density_of_states_mass_mₑ": 3.4, "effective_density_of_valence_states_at_300_K_per_cm3": 1.6e+20, "valence_top_at": "Z", "distance_to_the_next_valence_band_eV": 0.0}, "ground_state": {"method": "r²SCAN", "program": "dft", "energy_above_hull_meV_per_atom": 0, "magnetic_order": "none"}, "notes_on_the_results": {"notes": ["Two bands meet at the valence top, to within 5 meV."]}, "run_times": {"this_property": ["r²SCAN single point with band energies, 2 runs (9 atoms, 75 k-points): 7 s (bands at 40 k-points) and 7 s (bands at 31 k-points) on 4 vCPUs (AMD EPYC).", "r²SCAN single point with band energies, 4 runs (9 atoms, 75 k-points): from 7 s (bands at 222 k-points) to 9 s (bands at 320 k-points) on 16 vCPUs, summing to 31 s.", "BoltzTraP2, band interpolation and Boltzmann transport (9 atoms, 5 bands, 503 irreducible k-points): 15 s on 4 vCPUs (AMD EPYC).", "Together these used 10 vCPU-minutes."]}}